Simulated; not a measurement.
{"series": "Ions by the loss of H from WH₅₋ₙFₙ, in the gas", "what_changes": "the number of H ligands that F replaces, n", "about": "These values are gathered from the members' own records, and the series may have further members that aren't given here. A pair of members is compared in the methods that have both. The methods disagree on it if two put it in opposite orders, each by more than any stated margin, and it's otherwise too close to tell if one is within that margin. Signs are counted likewise. A percentage is null where the mean size is within the margin. Agreement between methods doesn't show that they're right.", "quantities": [{"quantity": "the threshold at 0 K of dissociative attachment, with the electron on what is lost, in eV", "methods_and_checks": ["A threshold is the least energy that an electron has to bring for the parts at rest, with no barrier or resonance calculated, and a negative one means that the step gives out energy. Single points in PySCF, in a triple-zeta basis with diffuse functions (quadruple zeta for CCSD(T)), on ωB97X-D3(BJ) structures, with a shared spin–orbit shift and, unless the value is vertical, zero-point energy. A member may never have been made. Each ion has the lowest form that any start reached. Other isomers weren't searched for, and may lie lower. Thresholds of attachment aren't checked against measurements."], "members": [{"member": "e⁻ + WH5 → WH4 + H⁻", "ωB97M-V": 1.51, "PBE0-D3(BJ)": 1.69, "r²SCAN-D4": 1.65, "B2GP-PLYP-D3(BJ)": 1.78, "CCSD(T)": 1.65}, {"member": "e⁻ + WH2F3 → WHF3 + H⁻", "ωB97M-V": 1.35, "PBE0-D3(BJ)": 1.52, "r²SCAN-D4": 1.58, "B2GP-PLYP-D3(BJ)": 1.59, "CCSD(T)": 1.42}, {"member": "e⁻ + WHF4 → WF4 + H⁻", "ωB97M-V": 1.52, "PBE0-D3(BJ)": 1.78, "r²SCAN-D4": 1.75, "B2GP-PLYP-D3(BJ)": 1.75, "CCSD(T)": 1.54}], "agreement": {"margin": 0.05, "all methods": {"on_each_member's_sign": {"agree": 3, "disagree": 0}, "on_each_pair's_order": {"agree": 2, "disagree": 1}}, "PBE0-D3(BJ) against ωB97M-V": {"on_each_member's_sign": {"agree": 3, "disagree": 0}, "on_each_pair's_order": {"agree": 2, "disagree": 0, "too_close_to_tell": 1}, "mean_difference": 0.203, "mean_absolute_difference_as_percent_of_the_mean_size": 13.9, "mean_absolute_difference_in_changes_between_members_as_percent_of_their_mean_size": 52.9}, "r²SCAN-D4 against ωB97M-V": {"on_each_member's_sign": {"agree": 3, "disagree": 0}, "on_each_pair's_order": {"agree": 2, "disagree": 0, "too_close_to_tell": 1}, "mean_difference": 0.2, "mean_absolute_difference_as_percent_of_the_mean_size": 13.7, "mean_absolute_difference_in_changes_between_members_as_percent_of_their_mean_size": 52.9}, "B2GP-PLYP-D3(BJ) against ωB97M-V": {"on_each_member's_sign": {"agree": 3, "disagree": 0}, "on_each_pair's_order": {"agree": 2, "disagree": 0, "too_close_to_tell": 1}, "mean_difference": 0.247, "mean_absolute_difference_as_percent_of_the_mean_size": 16.9, "mean_absolute_difference_in_changes_between_members_as_percent_of_their_mean_size": 23.5}, "CCSD(T) against ωB97M-V": {"on_each_member's_sign": {"agree": 3, "disagree": 0}, "on_each_pair's_order": {"agree": 2, "disagree": 0, "too_close_to_tell": 1}, "mean_difference": 0.0767, "mean_absolute_difference_as_percent_of_the_mean_size": 5.3, "mean_absolute_difference_in_changes_between_members_as_percent_of_their_mean_size": 70.6}}}, {"quantity": "the threshold at 0 K of dissociative ionisation, in eV", "methods_and_checks": ["A threshold is the least energy that an electron has to bring for the parts at rest, with no barrier or resonance calculated, and a negative one means that the step gives out energy. Single points in PySCF, in a triple-zeta basis with diffuse functions (quadruple zeta for CCSD(T)), on ωB97X-D3(BJ) structures, with a shared spin–orbit shift and, unless the value is vertical, zero-point energy. A member may never have been made. Each ion has the lowest form that any start reached. Other isomers weren't searched for, and may lie lower. The check that follows covers only the members that are marked as within it. On 16 measured thresholds of dissociative ionisation (of halomethanes, three hydrides and three carbonyls), ωB97M-V is off by a mean of 0.25 eV (2.1%), which passes the limit of 3% that was set beforehand, as do its trends."], "members": [{"member": "e⁻ + WH5 → WH4⁺ + H + 2 e⁻", "ωB97M-V": 11.18, "PBE0-D3(BJ)": 11.21, "r²SCAN-D4": 11.34, "B2GP-PLYP-D3(BJ)": 11.17, "CCSD(T)": 11.27}, {"member": "e⁻ + WH2F3 → WHF3⁺ + H + 2 e⁻", "ωB97M-V": 10.78, "PBE0-D3(BJ)": 10.71, "r²SCAN-D4": 10.72, "B2GP-PLYP-D3(BJ)": 10.69, "CCSD(T)": 10.8}, {"member": "e⁻ + WHF4 → WF4⁺ + H + 2 e⁻", "ωB97M-V": 11.34, "PBE0-D3(BJ)": 11.17, "r²SCAN-D4": 11.12, "B2GP-PLYP-D3(BJ)": 11.22, "CCSD(T)": 11.36}], "agreement": {"margin": 0.05, "all methods": {"on_each_member's_sign": {"agree": 3, "disagree": 0}, "on_each_pair's_order": {"agree": 2, "disagree": 1}}, "PBE0-D3(BJ) against ωB97M-V": {"on_each_member's_sign": {"agree": 3, "disagree": 0}, "on_each_pair's_order": {"agree": 2, "disagree": 0, "too_close_to_tell": 1}, "mean_difference": -0.07, "mean_absolute_difference_as_percent_of_the_mean_size": 0.8, "mean_absolute_difference_in_changes_between_members_as_percent_of_their_mean_size": 35.7}, "r²SCAN-D4 against ωB97M-V": {"on_each_member's_sign": {"agree": 3, "disagree": 0}, "on_each_pair's_order": {"agree": 2, "disagree": 1}, "mean_difference": -0.04, "mean_absolute_difference_as_percent_of_the_mean_size": 1.3, "mean_absolute_difference_in_changes_between_members_as_percent_of_their_mean_size": 67.9}, "B2GP-PLYP-D3(BJ) against ωB97M-V": {"on_each_member's_sign": {"agree": 3, "disagree": 0}, "on_each_pair's_order": {"agree": 2, "disagree": 0, "too_close_to_tell": 1}, "mean_difference": -0.0733, "mean_absolute_difference_as_percent_of_the_mean_size": 0.7, "mean_absolute_difference_in_changes_between_members_as_percent_of_their_mean_size": 19.6}, "CCSD(T) against ωB97M-V": {"on_each_member's_sign": {"agree": 3, "disagree": 0}, "on_each_pair's_order": {"agree": 3, "disagree": 0}, "mean_difference": 0.0433, "mean_absolute_difference_as_percent_of_the_mean_size": 0.4, "mean_absolute_difference_in_changes_between_members_as_percent_of_their_mean_size": 12.5}}}, {"quantity": "the threshold at 0 K of dissociative attachment, with the electron on what remains, in eV", "methods_and_checks": ["A threshold is the least energy that an electron has to bring for the parts at rest, with no barrier or resonance calculated, and a negative one means that the step gives out energy. Single points in PySCF, in a triple-zeta basis with diffuse functions (quadruple zeta for CCSD(T)), on ωB97X-D3(BJ) structures, with a shared spin–orbit shift and, unless the value is vertical, zero-point energy. A member may never have been made. Each ion has the lowest form that any start reached. Other isomers weren't searched for, and may lie lower. Thresholds of attachment aren't checked against measurements."], "members": [{"member": "e⁻ + WH5 → WH4⁻ + H", "ωB97M-V": 1.32, "PBE0-D3(BJ)": 1.32, "r²SCAN-D4": 1.45, "B2GP-PLYP-D3(BJ)": 1.41, "CCSD(T)": 1.35}, {"member": "e⁻ + WH2F3 → WHF3⁻ + H", "note": "The methods disagree on the spin of WHF3⁻: the quartet is lower in PBE0-D3(BJ), by up to 0.02 eV. The relaxed WHF3⁻ is taken as the doublet in every method.", "ωB97M-V": 0.63, "PBE0-D3(BJ)": 0.83, "r²SCAN-D4": 0.98, "B2GP-PLYP-D3(BJ)": 0.66, "CCSD(T)": 0.59}, {"member": "e⁻ + WHF4 → WF4⁻ + H", "ωB97M-V": 0.24, "PBE0-D3(BJ)": 0.38, "r²SCAN-D4": 0.51, "B2GP-PLYP-D3(BJ)": 0.26, "CCSD(T)": 0.21}], "agreement": {"margin": 0.05, "all methods": {"on_each_member's_sign": {"agree": 3, "disagree": 0}, "on_each_pair's_order": {"agree": 3, "disagree": 0}}, "PBE0-D3(BJ) against ωB97M-V": {"on_each_member's_sign": {"agree": 3, "disagree": 0}, "on_each_pair's_order": {"agree": 3, "disagree": 0}, "mean_difference": 0.113, "mean_absolute_difference_as_percent_of_the_mean_size": 15.5, "mean_absolute_difference_in_changes_between_members_as_percent_of_their_mean_size": 18.5}, "r²SCAN-D4 against ωB97M-V": {"on_each_member's_sign": {"agree": 3, "disagree": 0}, "on_each_pair's_order": {"agree": 3, "disagree": 0}, "mean_difference": 0.25, "mean_absolute_difference_as_percent_of_the_mean_size": 34.2, "mean_absolute_difference_in_changes_between_members_as_percent_of_their_mean_size": 20.4}, "B2GP-PLYP-D3(BJ) against ωB97M-V": {"on_each_member's_sign": {"agree": 3, "disagree": 0}, "on_each_pair's_order": {"agree": 3, "disagree": 0}, "mean_difference": 0.0467, "mean_absolute_difference_as_percent_of_the_mean_size": 6.4, "mean_absolute_difference_in_changes_between_members_as_percent_of_their_mean_size": 6.5}, "CCSD(T) against ωB97M-V": {"on_each_member's_sign": {"agree": 3, "disagree": 0}, "on_each_pair's_order": {"agree": 3, "disagree": 0}, "mean_difference": -0.0133, "mean_absolute_difference_as_percent_of_the_mean_size": 4.6, "mean_absolute_difference_in_changes_between_members_as_percent_of_their_mean_size": 6.5}}}]}